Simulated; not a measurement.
{"formula": "SrIrBN", "space_group": "P4/nmm", "property": "orbital make-up of the electronic states", "method": {"name": "r²SCAN, with Löwdin's projections of the states", "program": "our DFT code", "known_error": "In our tests on 61 crystals, our DFT code and VASP agreed within 0.05 eV on a centre and 1 point on a share nine times in ten, but another choice of orbitals often changes a share by 10 to 60% of itself, and typically moves a centre by 0.1 eV, or by 0.3 for an early metal's d and 0.7 for a metal's p."}, "notes": ["Our DFT code projects the states on free atoms' orbitals, made orthogonal by Löwdin's method, and our own script averages over energy, so counts and shares are approximate.", "A shell's centre is the mean energy of the middle 80% of its filled states, over all its element's atoms, and its marks are the means around their 10% and 90% points. Its count includes its share of the bonds, so a formally empty shell has one too.", "What a shell has below the lowest energy that is counted, as in the 2s bands of N, O and F, is left out, so its count can be short.", "Energies are from the Fermi level, and states are counted down to −12 eV. A shell may have gaps between its marks, so its centre is a mean and needn't be a level. Weight in a distant band can pull a mark far out, and the centre too.", "Densities of states are of both spins, and are converged to about 5%, except beside narrow peaks and in dips. Those at the Fermi level are averaged over about 0.1 eV, so beside a steep edge they take in its tail.", "The rest of the states lies in shells that aren't named, such as most elements' outer s, or in no orbital, as between the atoms. Most metals' empty p shells aren't projected on, so their neighbours' counts and shares take in part of that weight.", "The empty d shell of Sr is projected on for the shares, and not for the counts.", "The d shell of Sr is wide enough to take in part of the neighbours' states, so its weight at the Fermi level can be too high.", "These states are calculated without spin–orbit coupling, which would split Ir 5d."], "values": {"filled_shells": {"Ir 5d": {"electrons_per_atom": 8.0, "centre_eV": -2.66, "lower_mark_eV": -5.9, "upper_mark_eV": -0.5}, "B 2p": {"electrons_per_atom": 2.1, "centre_eV": -4.46, "lower_mark_eV": -7.5, "upper_mark_eV": -2.5}, "N 2p": {"electrons_per_atom": 4.4, "centre_eV": -2.61, "lower_mark_eV": -4.7, "upper_mark_eV": -0.7}}, "states_at_the_fermi_level_per_eV_per_atom": 0.38, "mean_states_per_eV_per_atom_in_ranges_from_the_fermi_level": {"−1.5 to 0 eV": 0.88, "−0.3 to 0 eV": 0.53, "0 to 0.3 eV": 0.25, "0 to 1.5 eV": 0.17}, "shares_at_the_fermi_level_percent": {"Ir 5d": 78, "N 2p": 10, "B 2p": 4, "Sr 4d": 3, "the rest": 5}, "states_at_the_fermi_level_per_eV_per_atom_of_its_element": {"Sr 4d": 0.047, "Ir 5d": 1.17, "B 2p": 0.062, "N 2p": 0.15}}, "structure": {"origin_choice": 2, "cell": {"a": 3.773, "c": 8.056}, "sites": [["Sr", "2c", 0.25, 0.25, 0.3397], ["Ir", "2a", 0.75, 0.25, 0], ["B", "2c", 0.25, 0.25, 0.8389], ["N", "2c", 0.25, 0.25, 0.6666]], "relaxed_in": "r²SCAN", "starting_structure": "a calculated one from the Alexandria database"}, "ground_state": {"method": "r²SCAN", "program": "our DFT code", "energy_above_hull_meV_per_atom": 75, "magnetic_order": "none"}, "notes_on_the_results": {"notes": ["Within 1.5 eV of the Fermi level the density of states, per eV and atom and averaged over about 0.1 eV, is highest (1.60) at −1.15 eV. It stays above half of that from −1.43 to −0.78 eV. Within 1.5 eV of the Fermi level it is lowest (0.072) at +1.45 eV."]}, "run_times": {"this_property": ["Our DFT code, r²SCAN single point with density of states, 2 runs (8 atoms, 500 k-points, 2,312-point k-mesh for the density of states): 30 to 31 s each on 4 vCPUs (AMD EPYC).", "Of these, the runs added for the analysis of the shells (methods run: r²SCAN) used 2.1 vCPU-minutes.", "Of these, the runs added for the analysis of the Fermi level (methods run: r²SCAN) used 2.0 vCPU-minutes.", "A calculation may also rest on runs that weren't added for it."]}}